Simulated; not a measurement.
{"formula": "Rb2ZrAs2", "space_group": "Ibam", "property": "relaxed structure and formation energy", "method": {"name": "r²SCAN+rVV10", "program": "dft"}, "notes": ["A learned potential took the relaxation's first steps, and DFT finished it. No distortion of lower symmetry was looked for, except any that an order of spins or orbitals brings, so the crystal may be unstable against one.", "The hull is built from a list of measured and predicted phases of these elements, in the same method. Most of those were relaxed by a learned potential and then loosely by DFT, which in a few left the potential's cell as it was.", "In our tests the cohesive energies of 22 transition metals missed by 0.4 eV per atom on average, and a compound carries its elements' errors in proportion.", "Our list of phases has no other structure of this formula, so none was compared."], "caution": "Some of these results are doubtful; see the notes after them.", "structure": {"cell": {"a": 7.592, "b": 13.847, "c": 6.907}, "sites": [["Rb", "8j", 0.1402, 0.347, 0], ["Zr", "4a", 0, 0, 0.25], ["As", "8j", 0.1854, 0.0986, 0]], "relaxed_in": "r²SCAN+rVV10", "before_relaxation": {"source": "a calculated one from the Alexandria database", "space_group": "Ibam", "cell": {"a": 7.732, "b": 14.026, "c": 6.978}, "sites": [["Rb", "8j", 0.1427, 0.3472, 0], ["Zr", "4a", 0, 0, 0.25], ["As", "8j", 0.1845, 0.0976, 0]]}}, "values": {"formation_energy_eV_per_atom": -0.849, "energy_above_hull_meV_per_atom": 8, "cohesive_energy_eV_per_atom": 3.6, "band_gap_eV": 0.92, "gap_is_direct": true, "least_direct_gap_eV": 0.92, "density_g_per_cm3": 3.77, "volume_Å3_per_atom": 36.31, "magnetic_order": "none", "dimensions_of_bonding": 3, "is_polar": false, "nearest_neighbours_Å": {"Zr–As": 2.61, "Rb–As": 3.46}, "neighbours": {"Rb": "5 As at 3.46 to 3.77 Å [1 more As at 4.21 Å]", "Zr": "4 As at 2.61 Å and 2 Zr at 3.45 Å [ZrAs₄ tetrahedron, angles 97 to 117°]", "As": "2 Zr at 2.61 Å (83° apart) and 5 Rb at 3.46 to 3.77 Å"}, "shortest_distances_of_other_pairs_Å": {"Rb–Zr": 3.86}, "lowest_mixture_of_other_formulas": [{"formula": "Rb8ZrAs4", "space_group": "Fd-3m", "share_of_atoms": 0.459, "formation_energy_eV_per_atom": -0.638, "structure_is_by_analogy": true}, {"formula": "ZrAs", "space_group": "P6_3/mmc", "share_of_atoms": 0.329, "formation_energy_eV_per_atom": -1.352, "structure_is_from": "the Materials Project"}, {"formula": "Rb5As4", "space_group": "C2/m", "share_of_atoms": 0.212, "formation_energy_eV_per_atom": -0.565, "structure_is_by_analogy": true}], "energy_above_that_mixture_meV_per_atom": 8}, "notes_on_the_results": {"notes": ["Through its 4 As, Zr shares edges with 2 Zr. That count leaves out Rb.", "The formation energy is relative to bcc Rb, ω-Zr (lower in r²SCAN+rVV10 than its usual form) and grey As.", "The relaxed crystal is itself among the listed phases, one from Alexandria.", "No moments survive from a start with parallel spins.", "The band gap is direct, at the zone-boundary point k = (0, 1, 0). Here k is in the reciprocal axes of the conventional cell.", "At its size, the gap in r²SCAN+rVV10 is typically 20 to 40% too narrow, by our tests, and can be under half the real one."], "on_the_method": {"known_error": "On compounds with a large volume per atom in our tests, it missed measured formation enthalpies by 0.06 eV per atom and volumes by 1.7% on average. Its competing phases and elements may have used any of our builds. Put on one zero, their energies agreed within 0.13 meV per atom in nine of ten, but about one magnetic run in fifty ended in another state."}}, "run_times": {"relaxation_and_ground_state": ["The learned potential PET-MAD, first guess at the structure, which DFT may not use (10 atoms): 11 s on 4 vCPUs (AMD EPYC).", "r²SCAN+rVV10 single point, 2 runs (10 atoms): 11 s (128 k-points) and 15 s (32 k-points, spin-polarised) on 4 vCPUs (AMD EPYC).", "r²SCAN+rVV10 relaxation, 2 runs (10 atoms): 9 s (135 k-points, 2 steps) and 10 s (48 k-points, 6 steps) on 16 vCPUs (AMD EPYC).", "r²SCAN+rVV10 single point with band energies (10 atoms, 72 k-points, bands at 82 k-points): 15 s on 16 vCPUs (AMD EPYC).", "r²SCAN+rVV10 single point with band energies (10 atoms, 72 k-points, bands at 11 k-points): 10 s on 4 vCPUs (AMD EPYC).", "Together these used 12 vCPU-minutes."]}}